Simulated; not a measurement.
{"formula": "SrEuI4", "space_group": "P2/m", "property": "effective masses", "method": {"name": "r²SCAN+rVV10 without spin–orbit coupling or phonons, as the bare bands' conductivity masses, averaged over each edge's carriers at 300 K", "program": "The DFT code and BoltzTraP2 26.3.1", "known_error": "We have no test on magnets or on bands as narrow as its holes', whose masses depend strongly on the functional, and whose real carriers often hop as small polarons."}, "notes": ["The layers lie in the bc plane.", "A carrier's mass is the harmonic mean over directions.", "The distance to the next band is the least at one k-point, among the states within 0.1 eV of the edge.", "A density-of-states mass is that of one band with both spins which would hold as many carriers.", "Spin–orbit coupling on its heavy atoms can change the masses markedly.", "The moments are held in their order, which a real crystal may have lost at 300 K. Another order, even of nearly the same energy, can halve or double a heavy mass.", "Values are capped at 50 mₑ. A heavier mass is only rough, and the interpolation's noise can make it far too light.", "r²SCAN+rVV10 puts europium's filled 4f states too high, so the holes here may be theirs where a real crystal's aren't.", "The remaining notes are on the crystal's structure and ground state.", "r²SCAN can make the volume of a compound of divalent Eu 5% too small.", "r²SCAN puts europium's filled 4f states too high, so the real gap may be much wider than r²SCAN's.", "With spin–orbit coupling a gap in r²SCAN+rVV10 is usually too narrow, so it needn't be nearer the real one than the gap without.", "r²SCAN+rVV10 can choose the wrong magnetic order, or give one to a crystal that really has none."], "caution": "Some of these results are doubtful; see the notes after them.", "values": {"electron_mass_mₑ": 0.62, "electron_masses_by_direction_mₑ": {"along b": 0.46, "at 6° from the normal to the ab plane": 0.68, "at 6° from a": 0.83}, "electron_mass_within_layers_mₑ": 0.56, "electron_density_of_states_mass_mₑ": 0.64, "effective_density_of_conduction_states_at_300_K_per_cm3": 1.3e+19, "conduction_bottom_at": "Γ", "distance_to_the_next_conduction_band_of_its_spin_eV": 0.04, "distance_to_the_conduction_bottom_of_the_other_spin_eV": 0.32, "hole_mass_mₑ": 40, "hole_masses_by_direction_mₑ": {"along b": 15, "at 20° from the normal to the ab plane": "over 50", "at 20° from a": "over 50"}, "hole_mass_within_layers_mₑ": 28, "hole_density_of_states_mass_mₑ": 20, "effective_density_of_valence_states_at_300_K_per_cm3": 2.3e+21, "valence_top_at": "Γ", "distance_to_the_next_valence_band_of_its_spin_eV": 0.0, "distance_to_the_valence_top_of_the_other_spin_eV": 2.54}, "structure": {"cell": {"a": 7.477, "b": 4.708, "c": 8.162, "beta": 111.32}, "sites": [["Sr", "1a", 0, 0, 0], ["Eu", "1f", 0, 0.5, 0.5], ["I", "2m", 0.2582, 0, 0.7497], ["I", "2n", 0.2592, 0.5, 0.2561]], "relaxed_in": "r²SCAN+rVV10", "starting_structure": "a calculated one from the Alexandria database"}, "ground_state": {"method": "r²SCAN+rVV10", "program": "dft", "energy_above_hull_meV_per_atom": 14, "magnetic_order": "ferromagnetic", "kind_of_order_is_decided_in_this_method": false}, "notes_on_the_results": {"notes": ["Holes, whose edge lies at Γ: 14.9 mₑ along b, 200 at 20° from the normal to the ab plane and 510 at 20° from a, with a harmonic mean of 40.4. Within the layers the mass runs from 14.9 mₑ along b to 270 along c, with a harmonic mean of 28.2, or 22.9 with the heavier counted as 50. Their density-of-states mass, that of one band with both spins which would hold as many carriers as all their valleys do, is 20.1 mₑ. At the edge's own wavevector, the next band of its spin lies 0.01 eV lower. Among the states within 0.1 eV of the edge, that vertical distance falls to zero. The other spin's edge lies about 2.54 eV lower.", "The gap of these bands, 1.17 eV, is well under HSE06's, 3.20, so their edges may be other states than the real ones, or have other shapes.", "The remaining notes are on the crystal's structure and ground state.", "The magnetic order is undecided, since the lowest states are too close to rank with confidence.", "The gap depends on the order: in r²SCAN+rVV10 and on the same k-points, another state, with opposed spins and no net moment, has a gap that is 0.10 eV wider."]}, "run_times": {"this_property": ["r²SCAN+rVV10 single point with band energies, 7 runs (6 atoms, 160 k-points, spin-polarised): from 9 s (bands at 7 k-points) to 36 s (bands at 320 k-points) on 16 vCPUs, summing to 2.6 min.", "BoltzTraP2, band interpolation and Boltzmann transport (6 atoms, 11 bands, 577 irreducible k-points): 33 s on 4 vCPUs (AMD EPYC).", "Together these used 44 vCPU-minutes."]}}